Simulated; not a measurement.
{"what": "the B 1s, O 1s and N 1s XPS lines at a defect", "defect": "a dangling bond on Si, backed by two N and one O", "passivant": "B in place of the Si", "place": "1.9 Å into the amorphous Si₄O₅N₂ from interface 1, Si(001) under Si₄O₅N₂", "stack": "Si₄O₅N₂ on Si(001)", "series": ["XPS lines: one dangling bond's passivants (at H150, a dangling bond on Si, backed by two N and one O) in a stack of Si₄O₅N₂ on Si(001), by the passivant", "XPS lines: B in place of the Si on the dangling bonds in a stack of Si₄O₅N₂ on Si(001)"], "model": "The clean cell has 236 atoms and is 11.5 × 11.5 Å in the plane. It repeats 18 Å of Si and 11 Å of amorphous Si₄O₅N₂, with no vacuum. In the plane the Si has r²SCAN's lattice constant (a = 5.444 Å). The film is one small, fully bonded network of about 2.4 g/cm³, which stands in for the glass. The channel's atoms with one, two and three bonds to O or N number 4, 4 and 1 at interface 1, and 4, 5 and 3 at interface 2. The cell is one of 48 networks that were annealed by switching bonds under a model of springs, with six H atoms on chosen sorts of site. The learned potential PET-MAD relaxed the lowest, and r²SCAN chose among eight for a low energy, a clean gap, a small field in the channel and a usual density. The cell was aged until 47 anneals and pushes with PET-MAD proposed nothing that r²SCAN put 0.01 eV lower. r²SCAN then relaxed its atoms and its period. A real interface has many local structures, and this is only one.", "method": "XPS binding energies by ΔSCF in VASP 6.6.1, with plane waves to 420 eV and PAW potentials, in the screened hybrid HSE06, the meta-GGA r²SCAN and the GGA PBEsol, each self-consistent. A binding energy is the total energy with one core electron taken from one atom, less the ground state's, with the atoms held. The valence electrons relax about the hole. The hole is spherical and has no spin, and the other core electrons are frozen, so there are no multiplets, spin–orbit splittings, satellites or widths. The structures were relaxed beforehand in our DFT code's HSE06. The runs have the one k-point (¼, ¼, ¼). The electron leaves the cell, and the hole's periodic images are removed by this study's own solution of Komsa and Pasquarello's model, with the layers' calculated optical permittivities. That leaves a lone hole at its nearest interface, with the thick layer on each side going on for ever, and with any layer of under 8.5 Å between them as it is. No layer has free carriers. The defect has the lowest form that a search found near its site, from starts that were built by rule or proposed by learned potentials. It's named as it was built, and its bonds show what it became. Only a few of the added and near atoms have a hole. Most near ones were picked for a bond to an added atom or for the largest change of their potential in our DFT code, so they aren't typical. Each charge has the spin that a search for lower electronic states found in our DFT code, and keeps it with the hole. Of the charges that stayed at the defect, those given are up to three that HSE06 has lowest as the Fermi level crosses the gap of Si, with the one at its top, and the neutral one of a bare O vacancy. None under −4 was tried, and those over +4 only for some impurities and added protons. The defect's own images are removed by that model too, with static permittivities, and its cell is lined up with the clean stack at the far atoms. The PAW files are B_GW, H, N, O and Si_GW. VASP's warning from BRMIX comes once, as a charged cell's run starts from neutral atoms' densities, and is harmless there. Where mixing didn't settle, a run went on by direct minimisation, and any error from FEXCP is that first try's.", "known_errors": "Against measurements, this study's HSE06 values (r²SCAN's at metals) were off on average by 0.32 eV (28.4%) in 55 shifts of atoms at interfaces or defects (with the right sign in 50 of the 51 of 0.3 eV or more), 0.33 eV (12.1%) in 16 shifts between layers (with the right sign in 16 of the 16 of 0.3 eV or more) and 0.42 eV (42% of a typical shift of 1 eV) in 38 lines counted from another element's or from a metal's Fermi level. Our marks are 25% with nine right signs in ten for each of the first two groups, and 0.5 eV for the third. By those, the first misses. Without GeO₂'s values, whose miss led us to change Ge's PAW file, the first group was 0.29 eV (26.6%) off, and the first misses. 49 more measured values have no calculated one. A measured peak's assignment to a bonding is itself often inferred, and some were measured on another shell, as Ga's and Ge's 3d. Of the shifts in the first two groups, O's 12 were 0.50 eV (32.1%) off. As a test of the frozen core, HSE06's shifts between gas molecules were set against all-electron ΔSCF in PySCF: B 1s was, in one shift, 0.33 eV (7%) too large; O 1s was, on average over 15 shifts, 0.02 eV (1%) off; N 1s was, on average over 5 shifts, 0.07 eV (2%) off. In r²SCAN, a cell of twice the area moved six shifts in three clean stacks by up to 0.04 eV (4% of a shift of 1 eV), and a 4 × 4 mesh of k-points by up to 0.01. A shift between two layers includes this model's interface dipole. Its error can only be judged from the band offsets, which have the functional's own error too. Over this study's defects the size checks average 0.02, 0.03 and 0.07 eV at charges 0, ±1 and ±2 (about 9, 3 and 6% of the initial-state changes), though far-reaching forms have none. At ±3 and ±4, where few have one, the correction for the defect's images averages 0.4 eV (25%). No higher charge has one, so those are the least sure. ", "notes": ["No value is given where a run didn't converge or gave no result. That is so in HSE06 for B237 in charge 0.", "No value is given where the hole pulls an empty level under the filled ones, and draws electrons into it, which sudden photoemission need not do. That is so in r²SCAN and PBEsol for B237 in charge 0."], "conventions": "A shift is positive where the binding energy is higher, and counts from a layer's mean line in the clean stack: O 1s and N 1s from that of the amorphous Si₄O₅N₂. A mean line is that of the layer's regular inner atoms, with their mean initial state and the mean screening of up to three of them. A shift's initial-state part is that of the core's Kohn–Sham level in the ground state, and its final-state part is the rest, which comes from how the hole is screened. Each binding energy is calculated as a difference from the same line in a gas, and put on an absolute scale by the measured B 1s at 202.85 eV in BF₃ (as given in Beach, Lawrence Berkeley Laboratory report LBL-19459, 1985), O 1s at 539.9 eV in H₂O (as given in Huang, J. Chem. Theory Comput., 20, 7990, 2024) and N 1s at 405.56 eV in NH₃ (as given in Huang, J. Chem. Theory Comput., 20, 7990, 2024). A shift uses no measured value. The valence edge of Si is its bulk's, at the layer's middle in the clean stack, in each functional's own bands, and a crystal's includes spin–orbit coupling. Its distance from this cell's last filled level is our DFT code's, with r²SCAN's for PBEsol. A measurement from the Fermi level is higher by that level's height over the edge. An IAO charge is an atom's charge in our DFT code's intrinsic atomic orbitals, in HSE06, without the hole. Atoms keep their numbers in the clean stack. A depth counts from the plane that divides two layers, which an interface's own atoms can lie on either side of. Both interfaces are Si(001) under Si₄O₅N₂. Added atoms follow the last. A change is an atom's binding energy with the defect, less its own in the clean stack. Places in Å count from the defect's centre, with z across the layers.", "mean_lines_of_the_clean_stack": [{"line": "O 1s", "layer": "amorphous Si₄O₅N₂", "inner_atoms": 17, "of_which_a_hole_counts_in_the_mean": 3, "shift_eV": "the zero", "O 1s binding energy from the valence edge of Si, eV": {"HSE06": 532.01, "r²SCAN": 532.35, "PBEsol": 532.5}, "standard_deviation_of_their_initial_state_shifts_in_PBEsol_eV": 0.14, "slope_of_the_layer's_initial_state_shifts_along_z_in_PBEsol_eV_per_nm": -0.26, "part of the line that is screening by the other layers, in the continuum model, eV": -0.19}, {"line": "N 1s", "layer": "amorphous Si₄O₅N₂", "inner_atoms": 5, "of_which_a_hole_counts_in_the_mean": 3, "shift_eV": "the zero", "N 1s binding energy from the valence edge of Si, eV": {"HSE06": 397.67, "r²SCAN": 397.91, "PBEsol": 398.19}, "standard_deviation_of_their_initial_state_shifts_in_PBEsol_eV": 0.24, "slope_of_the_layer's_initial_state_shifts_along_z_in_PBEsol_eV_per_nm": -0.26, "part of the line that is screening by the other layers, in the continuum model, eV": -0.27}], "the_same_atoms_in_the_clean_stack": [{"atom": "O197", "place": "0.5 Å into the amorphous Si₄O₅N₂ from interface 1", "bonds_angstrom": {"Si149": 1.624, "Si111": 1.645}, "bond_angles_degrees": [166], "iao_charge": -0.88, "O 1s shift, eV": {"HSE06": -0.9, "r²SCAN": -0.89, "PBEsol": -0.88}, "parts_of_PBEsol's_shift_eV": {"initial_state": -0.02, "final_state": -0.86}}, {"atom": "N128", "place": "2.2 Å into the amorphous Si₄O₅N₂ from interface 1", "bonds_angstrom": {"Si178": 1.692, "Si179": 1.714, "Si149": 1.777}, "bond_angles_degrees": [115, 116, 118], "iao_charge": -1.13, "N 1s shift, eV": {"HSE06": -0.13, "r²SCAN": -0.12, "PBEsol": -0.13}, "parts_of_PBEsol's_shift_eV": {"initial_state": 0.15, "final_state": -0.28}}], "with_the_defect": [{"charge": "0", "net_spin_moment_mu_B": 0, "Fermi levels at which our DFT code's HSE06 has it lowest of the charges that stayed at the defect, in eV over the valence edge of Si where that layer comes nearest, in a gap of 1.13 eV": [0.0, 1.13], "place": "1.6 Å into the amorphous Si₄O₅N₂ from interface 1", "new_bonds_angstrom": {"N126–B237": 1.47, "N128–B237": 1.53, "O197–B237": 1.37}, "atoms_with_a_hole": [{"atom": "B237", "which": "added", "place": "1.6 Å into the amorphous Si₄O₅N₂ from interface 1", "bonds_angstrom": {"O197": 1.37, "N126": 1.473, "N128": 1.528}, "bond_angles_degrees": [118, 119, 122], "iao_charge": 0.58}, {"atom": "O197", "which": "bonded to the added B", "place": "0.7 Å into the amorphous Si₄O₅N₂ from interface 1", "bonds_angstrom": {"B237": 1.37, "Si111": 1.682}, "bond_angles_degrees": [150], "iao_charge": -0.64, "O 1s shift, eV": {"HSE06": -0.56, "r²SCAN": -0.57, "PBEsol": -0.55}, "parts_of_PBEsol's_shift_eV": {"initial_state": 0.35, "final_state": -0.9}, "change_eV": {"HSE06": 0.35, "r²SCAN": 0.32, "PBEsol": 0.32}, "parts_of_PBEsol's_change_eV": {"initial_state": 0.37, "final_state": -0.05}}, {"atom": "N128", "which": "bonded to the added B", "place": "2.1 Å into the amorphous Si₄O₅N₂ from interface 1", "bonds_angstrom": {"B237": 1.528, "Si178": 1.697, "Si179": 1.718}, "bond_angles_degrees": [106, 114, 129], "iao_charge": -0.97, "N 1s shift, eV": {"HSE06": -0.17, "r²SCAN": -0.17, "PBEsol": -0.17}, "parts_of_PBEsol's_shift_eV": {"initial_state": 0.09, "final_state": -0.26}, "change_eV": {"HSE06": -0.04, "r²SCAN": -0.05, "PBEsol": -0.05}, "parts_of_PBEsol's_change_eV": {"initial_state": -0.05, "final_state": 0.0}}], "near_atoms_angstrom": {"B237": [0.0, 0.0, 0.0], "O197": [-1.04, -0.23, -0.87], "N126": [0.33, 1.38, 0.38], "N128": [0.94, -1.11, 0.47], "Si178": [2.2, -1.16, -0.66], "Si165": [1.92, 1.74, -0.18], "N131": [2.33, 0.46, -1.21], "Si175": [-0.49, 2.46, 1.42], "Si179": [1.43, -1.49, 2.07], "Si111": [-1.62, -0.37, -2.44], "O196": [0.45, -0.55, 2.94], "N136": [1.81, -1.74, -2.2], "O215": [-2.09, 2.45, 1.17], "Si116": [2.05, -0.09, -2.84], "O218": [-0.21, 2.03, 2.96], "O203": [2.88, 1.84, 1.17], "O205": [-1.45, -3.27, -1.19]}, "PBEsol's initial-state changes of the near atoms' lines, with no hole, eV": {"O197 1s": 0.37, "N126 1s": 0.08, "N128 1s": -0.05, "Si178 2p": -0.02, "Si165 2p": 0.05, "N131 1s": 0.01, "Si175 2p": 0.0, "Si179 2p": 0.01, "Si111 2p": 0.32, "O196 1s": -0.08, "N136 1s": -0.02, "O215 1s": -0.04, "Si116 2p": -0.03, "O218 1s": -0.08, "O203 1s": 0.01, "O205 1s": -0.04}}], "agreement_of_the_functionals_on_the_changes": {"margin": 0.1, "all methods": {"on_each_atom's_sign": {"agree": 1, "disagree": 0, "too_close_to_tell": 1}, "on_each_pair's_order": {"agree": 1, "disagree": 0}}, "r²SCAN against HSE06": {"on_each_atom's_sign": {"agree": 1, "disagree": 0, "too_close_to_tell": 1}, "on_each_pair's_order": {"agree": 1, "disagree": 0}, "mean_difference": -0.02, "mean_absolute_difference_as_percent_of_the_mean_size": 10.3, "mean_absolute_difference_in_changes_between_atoms_as_percent_of_their_mean_size": 5.1}, "PBEsol against HSE06": {"on_each_atom's_sign": {"agree": 1, "disagree": 0, "too_close_to_tell": 1}, "on_each_pair's_order": {"agree": 1, "disagree": 0}, "mean_difference": -0.02, "mean_absolute_difference_as_percent_of_the_mean_size": 10.3, "mean_absolute_difference_in_changes_between_atoms_as_percent_of_their_mean_size": 5.1}}, "median minutes for one hole on 32 CPUs, with each functional starting from the last one's orbitals": {"PBEsol": 2.6, "r²SCAN": 3.6, "HSE06": 14.7}, "run_times": ["single points of the ground state in VASP, in PBEsol, then r²SCAN, then HSE06, 2 runs (235 to 236 atoms): 1,455 to 1,782 s each on 32 vCPUs (AMD EPYC, Intel Xeon).", "single points with a core hole in VASP, in PBEsol, then r²SCAN, then HSE06, 11 runs (235 to 236 atoms): 916 to 5,925 s each on 32 vCPUs (AMD EPYC, Intel Xeon).", "single points with a core hole and no empty bands in VASP, from PBEsol's ground state, in PBEsol, then r²SCAN (235 atoms): 1,180 s on 32 vCPUs (AMD EPYC)."]}